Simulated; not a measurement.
{"formula": "La2Ag3In", "space_group": "Fmmm", "property": "Bader charges", "method": {"name": "r²SCAN, with Bader's analysis of the density", "program": "our DFT code", "known_error": "In our tests on over 100 crystals, our DFT code's and VASP's mean charges of an element differed by 0.01 e in the median, and by about 0.3 e at most, in perchlorates, where our DFT code's match a calculation with all the electrons."}, "notes": ["Sites are numbered by element in the order of the structure's list, and are given only where an element's atoms differ by 0.05 e or more.", "A Bader charge is not an oxidation state: in a salt it's usually smaller, and in an alloy it also counts how the atoms share the space.", "Our own script averages the atoms' charges, and gives any maximum of the density on a bond between two like atoms of a non-metal or metalloid to those atoms.", "Electrons between the atoms, as in an electride, count as an atom's unless the density has a maximum there."], "structure": {"cell": {"a": 7.231, "b": 9.815, "c": 17.082}, "sites": [["La", "8f", 0.25, 0.25, 0.25], ["La", "8g", 0.2394, 0, 0], ["Ag", "8i", 0, 0, 0.1663], ["Ag", "16m", 0, 0.2495, 0.4174], ["In", "8i", 0, 0, 0.334]], "relaxed_in": "r²SCAN", "starting_structure": "a calculated one from the Alexandria database"}, "values": {"mean_charges_e": {"La": 1.39, "Ag": -0.75, "In": -0.54}, "charges_of_unlike_sites_e": {"Ag1": -0.79, "Ag2": -0.72}, "mean_basin_volumes_Å3": {"La": 23.8, "Ag": 25.5, "In": 27.4}}, "ground_state": {"method": "r²SCAN", "program": "our DFT code", "energy_above_hull_meV_per_atom": 42, "magnetic_order": "none"}, "run_times": {"this_property": ["Our DFT code, r²SCAN single point with Bader charges (12 atoms, 300 k-points): 18 s on 16 vCPUs (AMD EPYC)."]}}